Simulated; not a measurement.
{"formula": "WNiP2", "space_group": "P6_3/mmc", "property": "relaxed structure and formation energy", "method": {"name": "r²SCAN", "program": "our DFT code", "known_error": "On compounds other than oxides and halides in our tests, it missed measured formation enthalpies by 0.06 eV per atom and volumes by 1.6% on average. Its competing phases and elements may have used any of our builds. Put on one zero, their energies agreed within 0.13 meV per atom in nine of ten, but about one magnetic run in fifty ended in another state."}, "notes": ["A learned potential took the relaxation's first steps, and DFT finished it. No distortion of lower symmetry was looked for, except any that an order of spins or orbitals brings, so the crystal may be unstable against one.", "The values with spin–orbit coupling rest on a further run, with no atom moved. All the others leave it out. In our tests on six compounds, our DFT code and VASP differed by 0.01 eV per atom on average in the coupling's effect on the formation energy.", "The hull is built from a list of measured and predicted phases of these elements, in the same method. Most of those were relaxed by a learned potential and then loosely by DFT, which in a few left the potential's cell as it was.", "In our tests the cohesive energies of 22 transition metals missed by 0.4 eV per atom on average, and a compound carries its elements' errors in proportion.", "The states at the Fermi level are averaged over about 0.1 eV.", "The formation energy is relative to bcc W, ferromagnetic fcc Ni and black P (measured enthalpies usually start from red P or else from white P, which lies higher).", "The relaxed crystal is itself among the listed phases, one from the Materials Project."], "caution": "Some of these results are doubtful; see the notes after them.", "structure": {"cell": {"a": 3.331, "c": 11.174}, "sites": [["W", "2b", 0, 0, 0.25], ["Ni", "2a", 0, 0, 0], ["P", "4f", "1/3", "2/3", 0.1127]], "relaxed_in": "r²SCAN", "before_relaxation": {"source": "a calculated one from the Materials Project", "space_group": "P6_3/mmc", "cell": {"a": 3.333, "c": 11.176}, "sites": [["W", "2b", 0, 0, 0.25], ["Ni", "2a", 0, 0, 0], ["P", "4f", "1/3", "2/3", 0.1126]]}}, "values": {"formation_energy_eV_per_atom": -0.507, "energy_above_hull_meV_per_atom": 0, "cohesive_energy_eV_per_atom": 5.36, "band_gap_eV": 0.0, "states_at_fermi_level_per_eV_per_atom": 0.24, "unenhanced_sommerfeld_coefficient_mJ_per_K2_per_mol_of_atoms": 0.55, "density_g_per_cm3": 9.42, "volume_Å3_per_atom": 13.42, "magnetic_order": "none", "formation_energy_with_spin_orbit_eV_per_atom": -0.488, "band_gap_with_spin_orbit_eV": 0.0, "states_at_fermi_level_with_spin_orbit_per_eV_per_atom": 0.24, "dimensions_of_bonding": 3, "is_polar": false, "nearest_neighbours_Å": {"Ni–P": 2.3, "W–P": 2.46}, "neighbours": {"W": "6 P at 2.46 Å, 2 Ni at 2.79 Å and 6 W at 3.33 Å [WP₆ trigonal prism]", "Ni": "6 P at 2.30 Å and 2 W at 2.79 Å [NiP₆ octahedron]", "P": "3 Ni at 2.30 Å and 3 W at 2.46 Å"}, "shortest_distances_of_other_pairs_Å": {"Ni–Ni": 3.33}, "lowest_mixture_of_other_formulas": [{"formula": "Ni2P", "space_group": "Fm-3m", "share_of_atoms": 0.375, "formation_energy_eV_per_atom": -0.524, "structure_is_from": "Alexandria"}, {"formula": "WP2", "space_group": "P-6m2", "share_of_atoms": 0.375, "formation_energy_eV_per_atom": -0.421, "structure_is_from": "our own calculations"}, {"formula": "WP", "space_group": "P-6m2", "share_of_atoms": 0.25, "formation_energy_eV_per_atom": -0.426, "structure_is_by_analogy": true}], "energy_above_that_mixture_meV_per_atom": -46}, "notes_on_the_results": {"notes": ["Through its 6 P, W shares faces with 2 Ni, edges with 6 W, and corners with 12 Ni. Through its 6 P, Ni shares faces with 2 W, edges with 6 Ni, and corners with 12 W.", "The Ni₂P in the mixture lies 33 meV per atom below a measured form, which is in space group P-62m (COD 1537576).", "Learned potentials relaxed some other structures of this formula and put them higher, and DFT didn't calculate them, so one may still be lower.", "No lower state came from starting with parallel spins.", "Its electrons could fill whole bands, but these overlap the next by at least 1.04 eV."]}, "run_times": {"relaxation_and_ground_state": ["Our DFT code, r²SCAN single point, 4 runs (8 atoms): from 3 s (484 k-points, light settings) to 8 s (484 k-points, spin-polarised, light settings) on 4 vCPUs, summing to 20 s.", "Our DFT code, r²SCAN single point (8 atoms, 1,125 k-points): 7 s on 16 vCPUs (Intel Xeon).", "Our DFT code, r²SCAN relaxation (8 atoms, 484 k-points, 6 steps): 10 s on 4 vCPUs (Intel Xeon 6975P-C).", "Our DFT code, r²SCAN relaxation (8 atoms, 1,125 k-points, 5 steps): 7 s on 16 vCPUs (AMD EPYC).", "Our DFT code, r²SCAN single point with band energies (8 atoms, 576 k-points, bands at 184 k-points): 10 s on 4 vCPUs (AMD EPYC 9R45).", "Our DFT code, r²SCAN single point with density of states (8 atoms, 243 k-points, 1,944-point k-mesh for the density of states): 9 s on 4 vCPUs (Intel Xeon Platinum 8488C).", "Our DFT code, r²SCAN+SOC single point with density of states (8 atoms, 243 k-points, 1,944-point k-mesh for the density of states): 51 s on 4 vCPUs (Intel Xeon Platinum 8488C).", "Together these used 10 vCPU-minutes."]}}